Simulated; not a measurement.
{"formula": "Lu2PuO6", "space_group": "Immm", "property": "orbital make-up of the electronic states", "method": {"name": "r²SCAN+U (U = 1 eV on Pu), with Löwdin's projections of the states", "program": "dft", "known_error": "We haven't tested it with a U on an f shell, and without a U another choice of orbitals often changes a share by 10 to 60% of itself, and typically moves a centre by 0.1 eV, or by 0.3 for an early metal's d and 0.7 for a metal's p."}, "notes": ["The DFT code projects the states on free atoms' orbitals, made orthogonal by Löwdin's method, and our own script averages over energy, so counts and shares are approximate.", "A shell's centre is the mean energy of the middle 80% of its filled states, over all its element's atoms, and its marks are the means around their 10% and 90% points. Its count includes its share of the bonds, so a formally empty shell has one too.", "What a shell has below the lowest energy that is counted, as in the 2s bands of N, O and F, is left out, so its count can be short.", "Energies are from the valence-band top, and states are counted down to −12 eV. A shell may have gaps between its marks, so its centre is a mean and needn't be a level. Weight in a distant band can pull a mark far out, and the centre too.", "The U lowers the filled states of the shell that it acts on and raises the empty ones, so these figures depend on its size.", "In reality the 5f states of Pu are much changed by spin–orbit coupling and by correlation, which are left out, so their figures are only a rough guide.", "The shares of the highest filled and the lowest empty state are means over any states that are degenerate with them. Those within 0.3 eV can differ, since a flatter band nearby can outweigh that state.", "The rest of the states lies in shells that aren't named, such as most elements' outer s, or in no orbital, as between the atoms. Most metals' empty p shells aren't projected on, so their neighbours' counts and shares take in part of that weight.", "The d shells of Lu and Pu are wide enough to take in part of the neighbours' states, so their weight in the filled states can be too high.", "r²SCAN puts Lu's filled 4f levels too high, so their centre is too shallow, and their share of the highest filled states can be too high.", "These states are calculated without spin–orbit coupling, which would split Lu 4f.", "The remaining notes are on the crystal's structure and ground state.", "With spin–orbit coupling a gap in r²SCAN+U is usually too narrow, so it needn't be nearer the real one than the gap without.", "r²SCAN+U can choose the wrong magnetic order, or give one to a crystal that really has none."], "caution": "The crystal's structure or ground state is in some doubt; see the notes after the results.", "structure": {"cell": {"a": 3.818, "b": 5.253, "c": 10.784}, "sites": [["Lu", "4i", 0, 0, 0.3354], ["Pu", "2a", 0, 0, 0], ["O", "4h", 0, 0.2639, 0.5], ["O", "8l", 0, 0.2449, 0.1586]], "relaxed_in": "r²SCAN+U (U = 1 eV on Pu)", "starting_structure": "a guess, made by putting other elements into a structure that a learned potential had relaxed, and scaling its cell"}, "values": {"filled_shells": {"Lu 5d": {"electrons_per_atom": 1.1, "centre_eV": -3.35, "lower_mark_eV": -4.7, "upper_mark_eV": -1.3}, "Lu 4f": {"electrons_per_atom": 14.0, "centre_eV": -2.2, "lower_mark_eV": -2.6, "upper_mark_eV": -1.7}, "Pu 6d": {"electrons_per_atom": 1.4, "centre_eV": -4.11, "lower_mark_eV": -5.0, "upper_mark_eV": -2.1}, "Pu 5f": {"electrons_per_atom": 4.6, "centre_eV": -2.11, "lower_mark_eV": -3.8, "upper_mark_eV": -0.8}, "O 2p": {"electrons_per_atom": 4.7, "centre_eV": -2.67, "lower_mark_eV": -4.5, "upper_mark_eV": -0.8}}, "shares_within_0.3_eV_of_the_valence_band_top_percent": {"O 2p": 81, "Lu 4f": 15, "Pu 5f": 2, "Lu 5d": 1, "the rest": 1}, "shares_within_0.3_eV_of_the_conduction_band_bottom_percent": {"Pu 5f": 65, "O 2p": 28, "Lu 5d": 2, "Lu 4f": 1, "the rest": 4}, "shares_of_the_highest_filled_state_percent": {"O 2p": 84, "Lu 4f": 13, "Pu 5f": 2, "the rest": 1}, "shares_of_the_lowest_empty_state_percent": {"Pu 5f": 83, "O 2p": 13, "Lu 5d": 2, "the rest": 1}}, "ground_state": {"method": "r²SCAN+U", "program": "dft", "energy_above_hull_meV_per_atom": 63, "magnetic_order": "antiferromagnetic"}, "notes_on_the_results": {"notes": ["The remaining notes are on the crystal's structure and ground state.", "The ground state's moments on plutonium are the spins alone, without the orbital moments that spin–orbit coupling brings. The real moments on plutonium, and their order, may be quite different, or they may vanish.", "The electrons with a U may settle in several states, and this is the lowest that a search found in this cell."]}, "run_times": {"this_property": ["r²SCAN+U single point with density of states (18 atoms, 8×8×8 k-mesh, 16×16×16 k-mesh for the density of states, spin-polarised): 6.4 min on 16 vCPUs (Intel Xeon)."]}}